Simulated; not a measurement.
{"step": "AlHCl* → AlCl* + H*", "face": "θ-CuAl₂(101)", "about": "Part of a network of reactions for the thermal atomic layer deposition of CuAl2 on itself. The slab was cut from the crystal at rev-vdW-DF2's lattice (a = 6.044, c = 4.870 Å), and is 6.3 Å thick, with its lowest 42% of atoms held and Al and Cu outermost. In rev-vdW-DF2 its surface energy is 20% above that of the lowest face that was tried, (001), at chemical potentials midway between those of the film's equilibria with its two neighbouring solids. In rev-vdW-DF2's tests of this slab with Cl, CO and an adatom, a finer k-mesh than the energies' moved an energy of adsorption by up to 0.03 eV (2.5%), a wider cell (where the site was the same) by 0.01 eV (1.1%), and more held layers by 0.11 eV (10.4%), where the percentages are of those energies' mean size. By rev-vdW-DF2's static energies this ending would take up more Al even at the film's Al-poor limit, so a lone fragment here binds to a face that would probably be partly covered. The film is taken to be this form of the crystal, though it may grow in another, or be amorphous.", "method": "Plane-wave PAW DFT in our DFT code. rev-vdW-DF2 made the structures and vibrations, from starts that learned potentials proposed, and r²SCAN+rVV10, optB88-vdW and RPBE are single points on those structures. optB88-vdW is close kin to rev-vdW-DF2, so their agreement shows little, and RPBE has no dispersion, so it binds large fragments too weakly. A star marks what is adsorbed. Each fragment is alone in its cell on a clean face, where a film that grows is crowded and rough. Energies are electronic, with no zero-point energy unless they say so. The slab is Al48Cu24, with its lowest 30 atoms held, in a cell of 1.41 nm² by 22.5 Å, with a dipole correction. Its k-mesh is 2×2 shifted for structures and 3×3 shifted for energies, which are extrapolated from a Gaussian smearing of 0.2 eV. Each energy had a search for lower electronic states. rev-vdW-DF2's also tested for a magnet, and the other methods have spin only where it found one. Wavenumbers are with the slab held still, so by the reduced mass the stretch of a bond to one of its atoms is too low, by up to about half where that atom is much the lighter. Reactants and products are each at their lowest found, and apart, from runs that aren't among those timed here. Atoms count as bonded within 1.22 times the sum of their covalent radii plus 0.1 Å, and hollows of different stacking aren't told apart.", "search": "The learned potential PET-MAD began 18 scans and 40 guesses with the bonds half made, and refined the lowest, which it also tried at 24 other places. Another learned potential climbed from 32 copies of the lowest tops. DFT tried 3 of the lowest paths, and a lower one may exist. Moves between sites and conformers are taken to be faster than the step. One calculator jumped between all these structures, which is the likely cause of any warning on its trajectory's energy.", "known_errors": ["Against 15 barriers of small molecules on Ru, Rh, Ir and NiAl, derived from measurements (three are those of functionals that match molecular beams, one of them RPBE), the mean absolute error was 0.41 eV (46% of the mean size) in rev-vdW-DF2, 0.50 (55%) in r²SCAN+rVV10, 0.35 (39%) in optB88-vdW and 0.16 (18%) in RPBE. On average rev-vdW-DF2 put the 7 from the gas 0.56 eV (77%) too low, the 5 splittings on the surface 0.29 eV (31%) too low and the 3 recombinations 0.28 eV (22%) too high. In rev-vdW-DF2, 29 differences between them of over 0.2 eV (0.87 on average) were 58% off, and 86% had the right sign. So rev-vdW-DF2 missed our pass mark (0.2 eV and 25%, with differences under 50% off and 85% right in sign). RPBE met it. Trends between faces are barely tested. No measured case had a halogen, a precursor or a large ligand, or was on Mo or a silicide.", "In all 26 whole reactions that were checked against tabulated enthalpies (of metal halides, carbonyls and RuO₄), all four methods put the way from the gaseous precursor to the film too far uphill, by a mean 1.6 to 1.9 eV a molecule (47% to 57% of the mean size). Their spread doesn't show this error, and how it's shared among the steps is unknown.", "A random 162 steps were searched again on PET-MAD alone, about three times as hard and from another seed. In rev-vdW-DF2 its top was over 0.1 eV lower (about 14% of a typical barrier) in 24, and that much higher in 11. Only 10 of the lower ones were converged saddles that lead to the products, and those were at most 0.5 eV lower.", "As a test of the program alone, VASP made r²SCAN+rVV10 single points on the same structures for 1099 steps of smaller fragments without spin. Its barriers differed from our DFT code's by a mean 0.004 eV (0.6% of their mean size), and by at most 0.03."], "outcome": "The top is a saddle that was converged on DFT's forces, with a negative curvature along its mode. DFT relaxations from its two sides gave the structures before and after it. Those could stop at 0.05 eV/Å, so either may be a shelf and no true minimum.", "top_above_the_reactants_eV": {"rev-vdW-DF2": 0.33, "r²SCAN+rVV10": 0.24, "optB88-vdW": 0.41, "RPBE": 0.27, "range": "0.17 eV, 54% of their mean size (0.17 eV without RPBE)"}, "reaction_energy_eV": {"rev-vdW-DF2": -0.17, "r²SCAN+rVV10": -0.32, "optB88-vdW": -0.1, "RPBE": -0.26, "range": "0.22 eV, 104% of their mean size (0.22 eV without RPBE)", "signs": "agree"}, "rates": {"about": "By transition-state theory, at kT/h over the highest in free energy of the top and the two sides, with no tunnelling, diffusion or count of equivalent paths. Where two fragments meet, a constant is per site, and is to be multiplied by both coverages. The adsorbate's atoms vibrate harmonically on a rigid slab, with imaginary modes and those under 50 cm⁻¹ raised to that, which understates the entropy of what is loosely bound.", "°C": [200, 300, 400], "forward": {"rev-vdW-DF2_zero_point_change_to_the_top_eV": -0.06, "rev-vdW-DF2_prefactor_over_the_top_at_300_°C_per_s": "1.0e+13", "log10_rate_constant_per_s": {"rev-vdW-DF2": [10.1, 10.6, 11.0], "r²SCAN+rVV10": [11.1, 11.5, 11.7], "optB88-vdW": [9.3, 10.0, 10.5], "RPBE": [10.7, 11.2, 11.5], "range": [1.8, 1.5, 1.2], "range_without_RPBE": [1.8, 1.5, 1.2]}}, "backward": {"rev-vdW-DF2_zero_point_change_to_the_top_eV": -0.06, "rev-vdW-DF2_prefactor_over_the_top_at_300_°C_per_s": "9.2e+12", "log10_rate_constant_per_s": {"rev-vdW-DF2": [8.2, 9.1, 9.7], "r²SCAN+rVV10": [7.6, 8.6, 9.3], "optB88-vdW": [8.2, 9.1, 9.7], "RPBE": [7.9, 8.8, 9.5], "range": [0.6, 0.5, 0.4], "range_without_RPBE": [0.6, 0.5, 0.4]}}}, "in_rev-vdW-DF2": {"apart": {"AlHCl*": "Al to 2 Al and 1 Cu; H to 1 Al", "AlCl*": "Al to 5 Al and 1 Cu", "H*": "H to 1 Al and 1 Cu"}, "along_the_path": {"before": {"eV_against_the_top_on_the_structures_mesh": -0.27, "parting_Al1–H3_Å": 1.71, "bonded": "Al to 4 Al and 1 Cu; H to 1 Al"}, "top": {"eV_against_the_top_on_the_structures_mesh": 0.0, "parting_Al1–H3_Å": 2.15, "bonded": "Al to 5 Al and 1 Cu; H to 1 Al"}, "after": {"eV_against_the_top_on_the_structures_mesh": -0.44, "parting_Al1–H3_Å": 3.57, "bonded": "Al to 5 Al and 1 Cu; H to 1 Al and 1 Cu"}}, "at_the_top": {"bonds_to_the_slab_Å": {"Al1–Cu(s)": [2.48], "Al1–Al(s)": [2.78, 2.91, 2.95, 3.01, 3.06], "H3–Al(s)": [1.73]}, "own_bonds_Å": {"Al1–Cl2": 2.13}, "bader_charge_e": -0.34, "bader_charges_e": {"Al1": 1.21, "Cl2": -0.81, "H3": -0.74}, "work_function_eV": {"clean": 4.6, "with_it": 4.95}, "d_band_centre_of_the_bonded_atoms_when_clean_eV": -3.3, "largest_move_of_a_slab_atom_Å": 0.19, "wavenumbers_cm-1": "613i 39 66 111 135 180 452 490 1282", "structure_Å": "Al1 0.00 0.00 1.02; Cl2 -0.26 0.03 3.14; H3 -0.93 -1.94 0.89; Al(s) 0.11 0.29 -1.91; Al(s) -1.87 1.75 -0.57; Al(s) 1.24 -2.11 -0.82; Cu(s) 2.13 0.20 -0.23; Al(s) 0.89 2.41 -0.03; Al(s) -2.23 -1.45 -0.15"}}, "run_times": ["a search for a fragment's poses with the learned potential PET-MAD (75 atoms): 122 s on 16 vCPUs (AMD EPYC).", "a search for a step's saddles with the learned potential PET-MAD (75 atoms): 818 s on 16 vCPUs (Intel Xeon).", "rev-vdW-DF2 search for a saddle and its ends in our DFT code, with the learned potential PET-MAD choosing the steps (75 atoms): 507 s on 16 vCPUs (AMD EPYC).", "rev-vdW-DF2 relaxation of a slab in our DFT code (72 atoms): 53 s on 16 vCPUs (Intel Xeon).", "rev-vdW-DF2 single point on a slab in our DFT code, with a search for lower electronic states, 3 runs (72 to 75 atoms): 18 to 276 s each on 16 vCPUs (AMD EPYC, Intel Xeon).", "r²SCAN+rVV10 single point on a slab in our DFT code, with a search for lower electronic states, 2 runs (72 to 75 atoms): 112 to 152 s each on 16 vCPUs (AMD EPYC, Intel Xeon).", "optB88-vdW single point on a slab in our DFT code, with a search for lower electronic states, 2 runs (72 to 75 atoms): 28 to 45 s each on 16 vCPUs (AMD EPYC, Intel Xeon).", "RPBE single point on a slab in our DFT code, with a search for lower electronic states, 2 runs (72 to 75 atoms): 21 to 38 s each on 16 vCPUs (AMD EPYC, Intel Xeon).", "searches for saddles and their ends with a learned potential, and not DFT (75 atoms): 17 s on one shared H100.", "rev-vdW-DF2 force constants of an adsorbate by finite differences in our DFT code (75 atoms): 611 s on 16 vCPUs (Intel Xeon)."]}